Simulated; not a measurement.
{"material": "amorphous SiO₂/largely crystalline HfO₂ with an oxide layer of 75% Ce and 25% Lu", "family": "dipole layers between amorphous silica and largely crystalline hafnia", "design": {"dopant": "Lu", "codopant": "Ce", "share": 75}, "added_cations_1e14_per_cm2": {"Ce": 5.44, "Lu": 1.81}, "method": "Learned potentials made this structure. NEP89 quenched the two films, and PET-MAD relaxed them, and then, with every mass set to 25 u, melted the middle of the stack at 5000 K, held it at 3200 K for 4.5 ps, cooled it to 1400 K in 9 ps and then to 100 K, and relaxed it. r²SCAN at 500 eV (PAW, Γ point, dipole correction) then relaxed it for up to 12 steps, towards 0.12 eV/Å. Atoms tagged 0 stayed where the potentials put them, and those tagged 2 moved as one body. The undoped stacks' and crystalline oxides' values were calculated beforehand in the DFT code, with the same PAW files. A threshold shift is the vacuum step of a blank, which is the same stack with a layer of HfO₂, less this stack's.", "check_against_measurements": "This method missed its check: for six elements, differences between mean shifts were 0.32 V off, where 0.25 was allowed and predicting no change gives 0.44. That supports a large change's direction, and not its size. The other quantities are unchecked. No measured shift was compared for Ce. No measured shift was compared for Lu.", "limits": "There is no silicon channel, gate metal or fixed charge, and the layer was put at the interface by hand. The potentials have no explicit long-range electrostatics. PET-MAD's energies favour large dipoles more than r²SCAN's do, so it probably exaggerates differences between layers. The slab's free faces can set its gap. The melt's height is fixed by an assumed volume for each oxide, which the added thickness mostly repeats.", "note": "This is one small glass. Its step scatters from glass to glass by 0.6 to 1.2 V, depending on the layer, so only the mean of many is a prediction. A state's shares are as the DFT code divides it among the atoms, and another division would give other shares.", "zero_of_the_shifts": "The blank only adds HfO₂ to HfO₂, which should shift nothing, yet its vacuum step lies 0.26 ± 0.05 V from that of the stack with no layer, for an unknown cause. So the zero of these shifts is unsure by about that much, and those from the blank were mostly more negative than the measured ones.", "threshold_shift_of_all_cells_V": {"mean": -0.427, "standard_error": 0.062, "cells": 127, "mean_from_the_stack_with_no_layer": -0.159}, "r2SCAN": {"vacuum_step_hafnia_less_silica_eV": -1.252, "slab_gap_eV": 1.523, "highest_filled_state_shares": {"O": 0.78, "Si": 0.01, "Hf": 0.0, "Ce": 0.2, "Lu": 0.01}, "lowest_empty_state_shares": {"O": 0.04, "Si": 0.0, "Hf": 0.0, "Ce": 0.96, "Lu": 0.0}, "threshold_shift_V": -0.573, "largest_force_left_eV_per_angstrom": 0.748, "dopants": {"Ce": {"effective_coordination_number": 4.45, "oxygen_bond_angstrom": 2.181, "share_of_its_oxygens_on_Si": 0.4, "share_of_its_oxygens_on_Hf": 0.56}, "Lu": {"effective_coordination_number": 5.82, "oxygen_bond_angstrom": 2.275, "share_of_its_oxygens_on_Si": 0.54, "share_of_its_oxygens_on_Hf": 0.38}}, "Si_O_Si_bridges": 39, "oxygens_on_one_Si": 18, "O_O_bonds": 0}, "structure_from_the_learned_potentials": {"cell_angstrom": [10.5, 10.5, 29.0], "elements": "O Si O O O O O O Si Si O O O Si O O O Si O O Si O O O Si Si O Si Si Si Si O O O O O O Si Si O Si O Si O O O O O Si Si O O O Si O O O Si O O Si O Si O O Si Si O O O O O Hf O O O Hf O O O O O O O O O Hf O Hf O O O O O O O Hf O O O O O Hf O Hf O O O Hf O Hf Hf Hf O O O Hf O Hf Hf O O O Hf Hf O Hf O Hf O O Hf O O O Hf O Hf Hf Hf O Hf O O Ce O O O O Ce O O Ce O O Ce Ce O Ce Lu Lu O O O O O O", "tags": "11000011000111110101000110110001100010001001010111000100100101010110100021211122221122221212212211122111121222221212111121122122212211111212211111111111111111111111111", "positions_angstrom": [[0.202, 6.275, 11.346], [0.884, 1.103, 9.127], [7.84, 9.416, 5.472], [8.157, 5.403, 7.261], [1.144, 0.239, 5.719], [3.814, 4.537, 5.459], [6.634, 8.998, 10.291], [6.526, 1.0, 9.617], [5.002, 1.686, 5.994], [2.759, 5.348, 6.422], [5.724, 2.92, 5.248], [7.172, 1.981, 12.866], [4.331, 9.984, 9.537], [4.043, 1.027, 13.302], [9.445, 6.04, 13.636], [7.107, 8.538, 13.072], [7.448, 3.324, 8.77], [0.266, 6.648, 12.949], [1.737, 1.59, 7.841], [2.936, 8.544, 11.387], [8.158, 5.497, 5.634], [0.932, 2.723, 5.521], [3.029, 6.828, 5.84], [9.238, 5.322, 9.474], [9.498, 6.666, 10.356], [9.995, 9.21, 8.524], [9.923, 8.18, 9.785], [6.133, 3.187, 12.915], [6.322, 9.556, 6.038], [4.019, 7.942, 6.456], [8.679, 4.283, 8.312], [5.423, 5.807, 9.748], [6.925, 4.249, 17.736], [1.177, 5.092, 6.321], [6.14, 9.698, 7.656], [0.122, 8.522, 5.476], [8.165, 7.101, 11.209], [4.744, 5.787, 8.318], [5.435, 4.437, 5.703], [9.903, 0.354, 8.574], [8.396, 4.637, 16.989], [5.652, 0.36, 5.378], [0.051, 3.935, 6.099], [3.342, 6.065, 16.601], [9.838, 3.474, 7.493], [4.729, 2.974, 9.811], [8.956, 8.503, 7.512], [1.692, 10.361, 9.987], [3.158, 9.934, 10.621], [6.008, 2.429, 8.977], [4.578, 7.365, 7.893], [5.369, 8.294, 5.624], [9.338, 4.465, 5.145], [7.638, 8.632, 11.526], [8.583, 6.984, 5.234], [2.973, 9.179, 6.366], [0.964, 2.244, 10.233], [1.333, 9.26, 6.323], [5.412, 1.902, 7.54], [4.554, 2.57, 12.879], [9.041, 8.372, 5.89], [3.4, 0.618, 11.794], [1.845, 1.586, 6.221], [5.565, 6.265, 15.354], [5.596, 4.886, 7.265], [5.146, 5.314, 11.259], [5.948, 10.038, 9.242], [3.397, 1.702, 5.812], [8.709, 9.863, 11.7], [3.217, 5.222, 8.005], [0.969, 8.95, 7.879], [6.674, 5.241, 5.004], [6.481, 7.798, 23.569], [1.553, 2.797, 12.959], [10.437, 6.06, 23.943], [4.079, 6.097, 20.36], [7.414, 9.564, 17.591], [9.167, 2.654, 20.365], [2.379, 9.556, 23.99], [5.184, 9.547, 23.939], [2.697, 4.301, 22.166], [10.478, 4.312, 21.979], [8.836, 8.23, 17.908], [3.086, 2.864, 16.653], [2.38, 6.05, 23.984], [7.953, 0.802, 22.178], [6.479, 0.799, 23.566], [7.625, 9.552, 23.996], [2.728, 9.362, 18.658], [10.484, 0.803, 21.982], [3.986, 9.524, 20.302], [10.429, 2.563, 23.933], [2.703, 0.801, 22.175], [1.757, 4.649, 19.146], [5.234, 7.793, 21.981], [7.956, 7.806, 22.185], [5.231, 0.752, 19.722], [3.226, 9.425, 16.72], [3.461, 0.867, 18.512], [5.227, 4.298, 21.973], [2.373, 2.555, 23.985], [4.049, 2.561, 20.307], [4.414, 7.829, 16.074], [0.938, 2.308, 19.327], [2.749, 2.813, 18.683], [10.486, 7.817, 21.99], [6.255, 4.188, 11.637], [7.95, 4.307, 22.173], [3.818, 6.05, 22.456], [7.62, 2.552, 23.984], [9.068, 6.056, 22.469], [1.23, 4.304, 23.563], [3.33, 7.073, 12.69], [5.233, 0.794, 21.978], [1.735, 7.55, 18.836], [5.182, 6.043, 23.935], [5.585, 7.675, 19.971], [5.257, 0.274, 14.026], [10.014, 0.838, 19.731], [10.347, 4.199, 19.788], [5.178, 2.551, 23.932], [9.176, 9.599, 20.423], [6.514, 9.398, 19.512], [1.235, 7.806, 23.573], [1.23, 0.805, 23.567], [3.732, 8.092, 14.238], [3.819, 9.551, 22.461], [7.625, 6.049, 23.994], [9.063, 2.556, 22.459], [9.502, 5.981, 20.402], [10.435, 9.564, 23.954], [3.814, 2.552, 22.455], [4.384, 7.74, 18.334], [8.173, 5.862, 15.987], [5.689, 2.407, 16.086], [3.052, 6.078, 18.591], [5.842, 0.549, 17.775], [6.475, 4.3, 23.561], [7.287, 2.11, 17.387], [9.072, 9.556, 22.473], [2.704, 7.804, 22.178], [5.758, 4.269, 19.842], [8.569, 0.78, 18.346], [7.753, 0.433, 15.987], [4.873, 4.344, 16.094], [9.94, 0.725, 13.781], [9.576, 4.826, 18.069], [6.489, 2.398, 19.454], [2.887, 1.004, 14.415], [0.308, 10.237, 12.308], [8.646, 3.178, 16.289], [6.307, 4.182, 14.17], [7.343, 6.31, 14.085], [0.911, 9.998, 19.088], [4.341, 4.344, 18.42], [0.945, 2.424, 14.819], [10.089, 7.874, 19.504], [3.549, 5.024, 11.475], [7.555, 0.194, 13.946], [2.871, 3.007, 11.12], [4.106, 0.884, 16.29], [6.215, 8.67, 16.282], [0.294, 8.296, 13.059], [0.754, 1.479, 16.362], [5.305, 6.527, 12.341], [1.722, 6.142, 13.424], [6.655, 6.044, 19.834]]}, "structure_after_r2SCAN": {"cell_angstrom": [10.5, 10.5, 29.0], "elements": "O Si O O O O O O Si Si O O O Si O O O Si O O Si O O O Si Si O Si Si Si Si O O O O O O Si Si O Si O Si O O O O O Si Si O O O Si O O O Si O O Si O Si O O Si Si O O O O O Hf O O O Hf O O O O O O O O O Hf O Hf O O O O O O O Hf O O O O O Hf O Hf O O O Hf O Hf Hf Hf O O O Hf O Hf Hf O O O Hf Hf O Hf O Hf O O Hf O O O Hf O Hf Hf Hf O Hf O O Ce O O O O Ce O O Ce O O Ce Ce O Ce Lu Lu O O O O O O", "tags": "11000011000111110101000110110001100010001001010111000100100101010110100021211122221122221212212211122111121222221212111121122122212211111212211111111111111111111111111", "positions_angstrom": [[0.142, 6.444, 11.394], [0.903, 1.036, 9.087], [7.84, 9.416, 5.472], [8.157, 5.403, 7.261], [1.144, 0.239, 5.719], [3.814, 4.537, 5.459], [6.552, 8.992, 10.271], [6.576, 1.003, 9.601], [5.002, 1.686, 5.994], [2.759, 5.348, 6.422], [5.724, 2.92, 5.248], [7.226, 1.902, 12.935], [4.312, 10.125, 9.457], [4.063, 0.92, 13.299], [9.515, 7.129, 13.641], [6.972, 8.49, 13.014], [7.448, 3.324, 8.77], [0.395, 7.284, 12.8], [1.737, 1.59, 7.841], [3.253, 8.382, 11.176], [8.158, 5.497, 5.634], [0.932, 2.723, 5.521], [3.029, 6.828, 5.84], [9.254, 5.32, 9.486], [9.457, 6.703, 10.343], [9.995, 9.21, 8.524], [9.858, 8.214, 9.775], [6.164, 3.076, 12.888], [6.322, 9.556, 6.038], [4.019, 7.942, 6.456], [8.679, 4.283, 8.312], [5.389, 5.729, 9.758], [7.242, 4.147, 17.431], [1.177, 5.092, 6.321], [6.14, 9.698, 7.656], [0.122, 8.522, 5.476], [8.089, 7.108, 11.153], [4.744, 5.787, 8.318], [5.435, 4.437, 5.703], [9.903, 0.354, 8.574], [8.77, 4.432, 16.794], [5.652, 0.36, 5.378], [0.051, 3.935, 6.099], [3.618, 6.021, 16.518], [9.838, 3.474, 7.493], [4.691, 2.897, 9.808], [8.956, 8.503, 7.512], [1.73, 10.321, 9.953], [3.19, 9.859, 10.578], [6.01, 2.416, 8.974], [4.578, 7.365, 7.893], [5.369, 8.294, 5.624], [9.338, 4.465, 5.145], [7.569, 8.643, 11.498], [8.583, 6.984, 5.234], [2.973, 9.179, 6.366], [0.898, 2.14, 10.238], [1.333, 9.26, 6.323], [5.412, 1.902, 7.54], [4.588, 2.438, 12.817], [9.041, 8.372, 5.89], [3.391, 0.462, 11.834], [1.845, 1.586, 6.221], [6.034, 6.238, 15.576], [5.596, 4.886, 7.265], [5.192, 5.171, 11.26], [5.93, 10.065, 9.223], [3.397, 1.702, 5.812], [8.57, 9.913, 11.748], [3.217, 5.222, 8.005], [0.969, 8.95, 7.879], [6.674, 5.241, 5.004], [6.654, 7.757, 23.538], [1.379, 2.204, 12.856], [10.611, 6.019, 23.911], [4.256, 6.043, 20.321], [7.617, 9.517, 17.602], [9.354, 2.618, 20.332], [2.552, 9.515, 23.958], [5.357, 9.506, 23.907], [2.871, 4.26, 22.134], [10.652, 4.27, 21.948], [8.993, 8.138, 17.904], [3.219, 2.861, 16.664], [2.553, 6.009, 23.952], [8.127, 0.76, 22.147], [6.653, 0.758, 23.534], [7.799, 9.511, 23.964], [2.919, 9.322, 18.611], [10.658, 0.762, 21.951], [4.162, 9.468, 20.258], [10.603, 2.522, 23.902], [2.877, 0.76, 22.143], [1.959, 4.631, 19.134], [5.408, 7.752, 21.949], [8.13, 7.765, 22.153], [5.408, 0.713, 19.689], [3.514, 9.358, 16.691], [3.642, 0.84, 18.51], [5.4, 4.256, 21.942], [2.547, 2.514, 23.953], [4.233, 2.553, 20.292], [4.7, 7.8, 16.044], [1.097, 2.282, 19.255], [2.922, 2.79, 18.669], [10.66, 7.776, 21.958], [6.293, 4.007, 11.554], [8.124, 4.266, 22.141], [3.991, 6.009, 22.425], [7.794, 2.511, 23.953], [9.242, 6.015, 22.437], [1.403, 4.263, 23.531], [3.478, 7.062, 12.609], [5.406, 0.753, 21.946], [1.936, 7.505, 18.71], [5.356, 6.002, 23.903], [5.775, 7.612, 19.95], [5.287, 0.16, 13.994], [10.207, 0.796, 19.719], [10.531, 4.162, 19.741], [5.352, 2.51, 23.9], [9.35, 9.552, 20.393], [6.691, 9.34, 19.504], [1.409, 7.765, 23.541], [1.404, 0.764, 23.536], [4.08, 7.941, 14.19], [3.993, 9.51, 22.43], [7.799, 6.008, 23.962], [9.237, 2.515, 22.428], [9.693, 5.939, 20.352], [10.609, 9.523, 23.922], [3.988, 2.51, 22.423], [4.618, 7.67, 18.294], [8.669, 5.445, 15.561], [5.875, 2.308, 16.025], [3.262, 6.036, 18.512], [6.025, 0.491, 17.767], [6.649, 4.259, 23.53], [7.475, 2.03, 17.336], [9.246, 9.515, 22.442], [2.878, 7.762, 22.146], [5.877, 4.22, 19.884], [8.743, 0.713, 18.361], [7.964, 0.383, 16.023], [5.141, 4.306, 16.072], [9.829, 0.768, 13.943], [9.826, 4.752, 17.973], [6.644, 2.402, 19.376], [2.988, 1.026, 14.476], [0.146, 10.9, 12.121], [9.12, 2.895, 16.303], [6.271, 4.171, 14.065], [7.515, 6.379, 14.005], [1.126, 9.922, 19.186], [4.56, 4.306, 18.369], [0.897, 2.009, 15.154], [10.305, 7.843, 19.476], [3.589, 4.89, 11.558], [7.553, 0.044, 14.009], [2.911, 2.878, 11.126], [4.205, 0.876, 16.296], [6.486, 8.722, 16.154], [0.712, 8.873, 12.557], [1.24, 0.901, 16.586], [5.428, 6.354, 12.342], [1.724, 6.545, 13.356], [6.817, 5.96, 19.76]]}, "run_times": ["melt and quench of 2 cells with the learned potential PET-MAD, 64 runs (167 atoms): 2,022 to 11,481 s each on 4 vCPUs (AMD EPYC, Intel Xeon).", "r²SCAN relaxation, 128 runs (167 atoms): 419 to 11,751 s each on 16 vCPUs (AMD EPYC, Intel Xeon).", "HSE06 single point, 4 runs (167 atoms): 603 to 1,278 s each on 16 vCPUs (AMD EPYC, Intel Xeon)."]}